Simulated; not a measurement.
{"formula": "Rb3AsSe16", "space_group": "Fd-3", "property": "effective masses", "method": {"name": "r²SCAN+rVV10 without spin–orbit coupling or phonons, as the bare bands' conductivity masses, averaged over each edge's carriers at 300 K", "program": "The DFT code and BoltzTraP2 26.3.1", "known_error": "We have no test on bands as narrow as its holes', whose masses depend strongly on the functional, and whose real carriers often hop as small polarons, while in our tests the electrons' masses of 12 semiconductors were 8% off HSE06's."}, "notes": ["The distance to the next band is the least at one k-point, among the states within 0.1 eV of the edge.", "Coordinates of k are in the reciprocal axes of the conventional cell.", "The remaining notes are on the crystal's structure and ground state.", "The gap in r²SCAN+rVV10 is typically 20 to 30% too narrow, by our tests."], "values": {"electron_mass_mₑ": 1.9, "electron_density_of_states_mass_mₑ": 3.7, "effective_density_of_conduction_states_at_300_K_per_cm3": 1.8e+20, "conduction_bottom_at": "near k = (0.83, 0, 0)", "distance_to_the_next_conduction_band_eV": 0.0, "hole_mass_mₑ": 3.3, "hole_density_of_states_mass_mₑ": 6.1, "effective_density_of_valence_states_at_300_K_per_cm3": 3.7e+20, "valence_top_at": "near k = (0.6, 0, 0)", "distance_to_the_next_valence_band_eV": 0.0}, "structure": {"origin_choice": 2, "cell": {"a": 16.659}, "sites": [["Rb", "8a", 0.125, 0.125, 0.125], ["Rb", "16d", 0.5, 0.5, 0.5], ["As", "8b", 0.625, 0.625, 0.625], ["Se", "32e", 0.2944, 0.2944, 0.2944], ["Se", "96g", 0.0119, 0.1122, 0.9291]], "relaxed_in": "r²SCAN+rVV10", "starting_structure": "a calculated one from the Materials Project"}, "ground_state": {"method": "r²SCAN+rVV10", "program": "dft", "energy_above_hull_meV_per_atom": 0, "magnetic_order": "none"}, "run_times": {"this_property": ["r²SCAN+rVV10 single point with band energies, 7 runs (40 atoms, 2×2×2 k-mesh): from 10 s (bands at 2 k-points) to 6.4 min (bands at 320 k-points) on 16 vCPUs, summing to 18 min.", "BoltzTraP2, band interpolation and Boltzmann transport (40 atoms, 11 bands, 269 irreducible k-points): 4 s on 4 vCPUs (Intel Xeon).", "Together these used 4.7 vCPU-hours."]}}